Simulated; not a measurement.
{"formula": "YOF", "space_group": "Fddd", "property": "Seebeck coefficient against doping and temperature", "of": {"carriers": "holes"}, "method": {"name": "Boltzmann equation at a constant relaxation time, on r²SCAN's bands with spin–orbit coupling", "program": "The DFT code and BoltzTraP2 26.3.1", "known_error": "In our only tests with gaps over 1 eV in r²SCAN, on three oxides and TiCoSb, whose gaps reach 2.2 eV, it fell short of all 14 measured coefficients, typically by a third."}, "notes": ["BoltzTraP2 interpolated the bands from 216 k-points that symmetry leaves distinct, and misses further points near the edges by about 1 meV.", "Each mass is that of one parabolic band with as many holes and the same conductivity or Seebeck coefficient.", "The values without an axis are for grains of all orientations side by side.", "While one sign of carrier conducts, the coefficient depends on how the relaxation time changes with energy, and not on its length. The second set of values has scattering in proportion to the density of states, which in doped crystals missed measurements by more, nearly always falling short, and sometimes had the wrong sign.", "Doping only moves the Fermi level in the static crystal's bands, which is crude at 10²¹ per cm³. Phonon drag and polarons are left out, and whether the crystal can be so doped or so heated isn't calculated.", "The remaining notes are on the crystal's structure and ground state.", "The gap in r²SCAN is typically 20 to 30% too narrow, by our tests."], "caution": "Some of these results are doubtful; see the notes after them.", "structure": {"origin_choice": 2, "cell": {"a": 7.367, "b": 8.742, "c": 10.716}, "sites": [["Y", "16f", 0.125, 0.4248, 0.125], ["O", "16g", 0.125, 0.125, 0.4919], ["F", "16c", 0, 0, 0]], "relaxed_in": "r²SCAN", "starting_structure": "a calculated one from the Open Quantum Materials Database"}, "values": {"net_doping_per_cm3": [1e+18, 1e+19, 1e+20, 1e+21], "seebeck_coefficient_microvolt_per_K": {"300 K": [700, 502, 309, 149], "600 K": [802, 604, 407, 215], "900 K": [842, 644, 445, 249]}, "seebeck_coefficient_with_scattering_by_density_of_states_microvolt_per_K": {"300 K": [612, 414, 221, 63], "600 K": [722, 523, 327, 143], "900 K": [783, 585, 387, 196]}, "seebeck_coefficient_by_axis_microvolt_per_K": {"a": {"300 K": [691, 493, 300, 138], "600 K": [791, 592, 395, 204], "900 K": [834, 635, 437, 241]}, "b": {"300 K": [730, 532, 339, 178], "600 K": [831, 632, 434, 240], "900 K": [859, 661, 462, 264]}, "c": {"300 K": [701, 503, 310, 152], "600 K": [803, 605, 407, 216], "900 K": [842, 644, 446, 249]}}, "conductivity_over_relaxation_time_1e18_per_ohm_m_s": {"300 K": [0.012, 0.12, 1.2, 11], "600 K": [0.0091, 0.091, 0.9, 8.4], "900 K": [0.0069, 0.069, 0.68, 6.4]}, "conductivity_over_relaxation_time_by_axis_1e18_per_ohm_m_s": {"a": {"300 K": [0.018, 0.18, 1.7, 15], "600 K": [0.012, 0.12, 1.2, 11], "900 K": [0.0084, 0.084, 0.84, 7.8]}, "b": {"300 K": [0.0049, 0.049, 0.49, 5.1], "600 K": [0.0046, 0.046, 0.46, 4.5], "900 K": [0.0039, 0.039, 0.38, 3.7]}, "c": {"300 K": [0.015, 0.15, 1.5, 13], "600 K": [0.011, 0.11, 1.1, 10], "900 K": [0.0083, 0.083, 0.82, 7.8]}}, "fermi_level_below_the_valence_band_top_eV": {"300 K": [-0.14, -0.08, -0.02, 0.06], "600 K": [-0.36, -0.24, -0.12, 0.01], "900 K": [-0.6, -0.42, -0.24, -0.05]}, "conductivity_mass_in_electron_masses": {"300 K": [2.3, 2.3, 2.3, 2.6], "600 K": [3.1, 3.1, 3.1, 3.4], "900 K": [4.1, 4.1, 4.1, 4.4]}, "seebeck_mass_in_electron_masses": {"300 K": [5.0, 5.0, 5.1, 6.1], "600 K": [5.5, 5.5, 5.5, 5.5], "900 K": [5.0, 5.0, 4.9, 4.8]}, "highest_power_factor_over_relaxation_time_1e10_W_per_m_K2_s": {"300 K": 25, "600 K": 39, "900 K": 40}, "doping_at_that_power_factor_per_cm3": {"300 K": 1e+21, "600 K": 1e+21, "900 K": 1e+21}, "seebeck_coefficient_at_that_power_factor_microvolt_per_K": {"300 K": 149, "600 K": 215, "900 K": 249}, "gap_of_these_bands_eV": 5.57}, "ground_state": {"method": "r²SCAN", "program": "dft", "energy_above_hull_meV_per_atom": 64, "magnetic_order": "none"}, "notes_on_the_results": {"notes": ["The bands have a gap of 5.57 eV, against a gap of 5.57 eV without spin–orbit coupling.", "Within 0.3 eV of their top, the valence bands have maxima at a point near k = (0.5, 0, 0) (2 valleys), at a point near k = (0.64, 0, 0) (2 valleys, 0.09 eV lower), at the zone-boundary point k = (0, 0, 1) (one valley, 0.10 eV lower) and at Γ (one valley, 0.17 eV lower). Here k is in the reciprocal axes of the conventional cell. Valleys with a barrier of under 15 meV between them count as one.", "The highest power factor is sought among the dopings of 10¹⁷ to 10²¹ per cm³ that give the coefficient the carriers' own sign, and leave the Fermi level within 0.5 eV of the gap. At 300, 600 and 900 K it is still rising at one of those limits.", "The remaining notes are on the crystal's structure and ground state.", "The crystal lies 64 meV per atom above another structure of this formula, a measured one (COD 2106385) in space group R-3m."]}, "run_times": {"this_property": ["r²SCAN+SOC single point with band energies, 3 runs (12 atoms, 4×4×4 k-mesh): from 10 s (bands at 21 k-points) to 27 s (bands at 183 k-points) on 16 vCPUs (AMD EPYC), summing to 48 s.", "BoltzTraP2, band interpolation and Boltzmann transport (12 atoms, 11 bands, 216 irreducible k-points): 9 s on 4 vCPUs (AMD EPYC).", "BoltzTraP2, band interpolation and search for valleys (12 atoms, 11 bands, 216 irreducible k-points): 3 s on 4 vCPUs (AMD EPYC).", "Together these used 14 vCPU-minutes."]}}